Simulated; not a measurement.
{"formula": "Pd3In2As", "space_group": "Cmcm", "property": "plasma frequency and Fermi velocity", "method": {"name": "r²SCAN", "program": "The DFT code and BoltzTraP2 26.3.1", "known_error": "In our tests on 28 metals, its plasma frequencies missed the measured ones by 13% in the median and were mostly too high, most of all in the magnets Fe and FeSn, at 1.7 and 2.6 times the measured."}, "notes": ["BoltzTraP2 interpolated the bands from 1080 irreducible k-points. The sums over the Fermi surface are at 300 K, without spin–orbit coupling. The plasma frequency is Drude's, unscreened. All electrons are taken to have one mean free path λ, which isn't calculated. Correlations that make electrons heavier are left out."], "structure": {"cell": {"a": 11.687, "b": 6.807, "c": 5.68}, "sites": [["Pd", "4a", 0, 0, 0], ["Pd", "8e", 0.3656, 0, 0], ["In", "8g", 0.1851, 0.159, 0.25], ["As", "4c", 0, 0.702, 0.25]], "relaxed_in": "r²SCAN", "starting_structure": "a calculated one, made by putting other elements into a structure from the Materials Project or the Crystallography Open Database and relaxing it with the learned potential PET-OMat"}, "values": {"plasma_frequency_eV": 4.4, "rms_fermi_velocity_1e5_m_per_s": 5.4, "resistivity_times_mean_free_path_1e-16_ohm_m2": 15.8, "lowest_plasma_frequency_eV": 4.21, "highest_plasma_frequency_eV": 4.5, "resistivity_times_mean_free_path_along_best_axis_1e-16_ohm_m2": 15.4, "resistivity_times_mean_free_path_along_worst_axis_1e-16_ohm_m2": 16.2}, "ground_state": {"method": "r²SCAN", "program": "dft", "energy_above_hull_meV_per_atom": 34, "magnetic_order": "none"}, "notes_on_the_results": {"notes": ["The plasma frequency is 4.50 eV along a, 4.48 along b and 4.21 along c, with a root mean square of 4.40. On their own k-mesh, these sums have 0.48 states per eV and atom at the Fermi level.", "The resistivity times λ is 15.4 × 10⁻¹⁶ Ω m² along c, 16.0 along b and 16.2 along a, with a harmonic mean of 15.8.", "The remaining notes are on the crystal's structure and ground state.", "The crystal's relaxation began in space group Cmc2_1 with 12 atoms in the primitive cell, and ended within 0.03 Å of the higher symmetry of space group Cmcm."]}, "run_times": {"this_property": ["r²SCAN single point with band energies, 7 runs (12 atoms, 192 k-points): from 13 s (bands at 68 k-points) to 49 s (bands at 1,080 k-points) on 16 vCPUs (AMD EPYC), summing to 3.2 min.", "BoltzTraP2, band interpolation and Boltzmann transport, 4 runs (12 atoms, 6 bands): from 5 s (68 irreducible k-points) to 11 s (1,080 irreducible k-points) on 4 vCPUs (AMD EPYC), summing to 29 s.", "Together these used 53 vCPU-minutes."]}}